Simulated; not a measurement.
{"molecule": "TaH3", "what": "How tantalum trihydride ionises, takes up an electron and breaks into ions, in the gas", "formula": "H3Ta", "about": "Each species is calculated as one molecule in vacuum, in its lowest form found. Molecules are chosen to fill series, and some have never been made.", "series": ["The ions of MH3, in the gas", "The ions of TaH2X, in the gas", "The ions of TaX3, in the gas", "The ions of TaHₙ, in the gas", "The ions of TaH₃₋ₙFₙ, in the gas", "The ions of TaH₃₋ₙClₙ, in the gas", "Ions by the loss of H from MH3, in the gas", "Ions by the loss of H from TaH2X, in the gas", "Ions by the loss of X from TaH2X, in the gas", "Ions by the loss of X from TaX3, in the gas", "Ions by the loss of H from TaHₙ, in the gas", "Ions by the loss of H from TaH₃₋ₙFₙ, in the gas", "Ions by the loss of H from TaH₃₋ₙClₙ, in the gas"], "method": {"program": "PySCF 2.15.1, with density fitting. Our own code converges most of its orbitals, by direct minimisation, moves the atoms, and does some of its sums in a faster order.", "structures": "Relaxed in ωB97X-D3(BJ) and def2-TZVP (def2-SVP on C and H past 12 atoms), with core potentials beyond Kr, and with diffuse s and p functions for an anion. Differences of its forces gave the harmonic vibrations. Hirshfeld's charges and spins rest on spherical, spin-restricted Hartree–Fock atoms in their ground configurations, with fractional fillings.", "search": "A neutral's shapes, conformers and spins were searched with the learned potential OrbMol-v2, and then with DFT. Each ion was relaxed in its likely spins, first in def2-SVP, from the neutral's structure, from forms that the potential proposed and, with up to 8 atoms, from stretched and bent ones. It's the lowest form that any start reached, even if its bonds changed. Other isomers weren't searched for, and may lie lower.", "energies": "Differences of single points on those structures, with all electrons and scalar relativity (X2C), in x2c-TZVPPall with diffuse s, p and d functions (on H, x2c-TZVPall with a diffuse s). Each electronic state is the lowest found in ωB97X-D3(BJ), and the other methods start from it. Open shells are unrestricted, and so is a singlet where that was found to lower it. The main method is ωB97M-V, whose VV10 term is added after convergence, and B2GP-PLYP is a double hybrid. Each species has the spin that is lowest in ωB97M-V, unless all three other functionals put another lower. PBE0, and r²SCAN more so, tend to spread a hole or an extra electron too widely, which makes such ions too stable. An anion counts only if it holds its electron, in ωB97M-V and at its own structure, since the energy of one that doesn't depends on the basis.", "CCSD(T)": "On BHandHLYP's determinant of the same state, in x2c-QZVPPall with diffuse s to f functions (on H, x2c-TZVPPall with diffuse s and p). The empty orbitals are cut to the natural ones with fillings over about 10⁻⁴, and MP2 adds the rest. The valence is correlated, with the outer core of groups 1 to 12 and the filled d shell of groups 13 and 14. It isn't extrapolated to a complete basis.", "shared_terms": "Every method's value includes the same spin–orbit shift, from two-component X2C with Boettger's screening, in a split-valence basis, with 30% exact and 70% non-collinear Slater exchange, whose spin part is scaled where a transition metal's spin would otherwise change. In tests that scaling itself lowered a state by up to 0.14 eV (2% of an ionisation energy), and which states had it isn't recorded. The shift can also miss much of a degenerate level's lowering, which matters most in small radicals of heavy metals. Adiabatic values and thresholds are for 0 K, with the same unscaled zero-point energies. Vertical ones have none. An affinity is positive where the anion lies below the neutral.", "neutrals_whose_search_was_refined_in_PBE0-D3(BJ)_in_dft": ["TaH3", "TaH2"]}, "checks_against_measurements": ["On 24 measured vertical ionisation energies of transition metals' compounds (d⁰ and d¹⁰ halides and oxides, metallocenes and two carbonyls), ωB97M-V is off by a mean of 0.22 eV (2.3%), which passes the limit of 5% that was set beforehand, as do its trends. It had no case like this one, so this counts as unchecked.", "On 23 measured adiabatic ionisation energies of transition metals' compounds (small oxides, carbonyls, Cp compounds and three monofluorides), ωB97M-V is off by a mean of 0.22 eV (2.9%), which passes the limit of 5% that was set beforehand, as do its trends. It had no case like this one, so this counts as unchecked.", "On 36 measured adiabatic electron affinities of transition metals' compounds (mostly oxides and carbonyls, with only two halides), ωB97M-V is off by a mean of 0.20 eV (9.8%), which passes the limit of 12% that was set beforehand, as do its trends. It had no case like this one, so this counts as unchecked.", "On 14 measured vertical detachment energies (two thirds of them of metal halides' closed-shell anions), ωB97M-V is off by a mean of 0.13 eV (2.7%), but that is too few to judge. It gave no value for 1 more. Its mean signed error is -2.0%, and its largest is 0.22 eV. Its differences between related molecules are 17% off, and 5 of the 5 that are clearly not zero have the right sign. The other methods' mean errors are PBE0-D3(BJ) 11.1% on 14, r²SCAN-D4 15.0% on 14, B2GP-PLYP-D3(BJ) 5.4% on 14, CCSD(T) 1.2% on 14.", "On 16 measured thresholds of dissociative ionisation (of halomethanes, three hydrides and three carbonyls), ωB97M-V is off by a mean of 0.25 eV (2.1%), which passes the limit of 3% that was set beforehand, as do its trends. It had no case like this one, so this counts as unchecked.", "Vertical affinities and the other thresholds have no check of their own."], "check_of_the_search": "120 of these molecules, of up to 25 atoms, were drawn at random and calculated again from other starts, with twice the search. Of 63 main-group ones, 59 kept their ionisation energies and adiabatic affinity within 0.05 eV (about 0.5% of an ionisation energy), and in 1 a value changed by over 0.2 eV or only one search found the ion. Of 57 with a transition metal, 54 kept their ionisation energies and adiabatic affinity within 0.05 eV (about 0.5% of an ionisation energy), and in none a value changed by over 0.2 eV or only one search found the ion.", "check_in_a_second_code": "Psi4 1.11 repeated ωB97M-V's single points for 56 small molecules drawn at random, from its own first guess and with no search for the electronic state. Of 99 adiabatic ionisation energies and affinities, 88 agree within 0.02 eV (about 0.2% of an ionisation energy, or 1% of an affinity), and 9 differ by over 0.1 eV. In 8 of those Psi4's total energies are the higher, as they would be if it stopped in a higher state. The median difference is 0.3 meV. ", "doubts": ["Some of these results are doubtful; see the notes after them."], "ionisation": {"vertical_ionisation_energy": {"eV": {"ωB97M-V": 7.94, "PBE0-D3(BJ)": 7.99, "r²SCAN-D4": 8.02, "B2GP-PLYP-D3(BJ)": 7.89, "CCSD(T)": 7.9}, "agreement": "They agree on its sign, and span 0.13 eV (2% of ωB97M-V's).", "of_which_eV": {"spin–orbit": 0.03}}, "adiabatic_ionisation_energy": {"eV": {"ωB97M-V": 7.74, "PBE0-D3(BJ)": 7.8, "r²SCAN-D4": 7.82, "B2GP-PLYP-D3(BJ)": 7.71, "CCSD(T)": 7.76}, "agreement": "They agree on its sign, and span 0.11 eV (1% of ωB97M-V's).", "of_which_eV": {"zero-point": 0.07, "spin–orbit": 0.03}}, "the_ion's_relaxation_from_the_neutral's_structure_in_ωB97M-V_eV": -0.27, "the_orbital_that_is_emptied_in_ωB97M-V": {"percent_on": {"Ta 5d": 97}, "rms_radius_Å": 1.3, "without_that_electron_it_is_a": "doublet"}}, "attachment": {"vertical_electron_affinity": {"eV": {"ωB97M-V": 0.66, "PBE0-D3(BJ)": 0.8, "r²SCAN-D4": 0.8, "B2GP-PLYP-D3(BJ)": 0.62, "CCSD(T)": 0.71}, "agreement": "They agree on its sign, and span 0.18 eV (27% of ωB97M-V's).", "of_which_eV": {"spin–orbit": -0.11}}, "adiabatic_electron_affinity": {"eV": {"ωB97M-V": 0.85, "PBE0-D3(BJ)": 0.93, "r²SCAN-D4": 0.97, "B2GP-PLYP-D3(BJ)": 0.76, "CCSD(T)": 0.87}, "agreement": "They agree on its sign, and span 0.21 eV (25% of ωB97M-V's).", "of_which_eV": {"zero-point": 0.06, "spin–orbit": -0.1}}, "anion's_vertical_detachment_energy": {"eV": {"ωB97M-V": 1.03, "PBE0-D3(BJ)": 1.11, "r²SCAN-D4": 1.18, "B2GP-PLYP-D3(BJ)": 0.96, "CCSD(T)": 1.04}, "agreement": "They agree on its sign, and span 0.22 eV (21% of ωB97M-V's).", "of_which_eV": {"spin–orbit": -0.05}}, "the_ion's_relaxation_from_the_neutral's_structure_in_ωB97M-V_eV": -0.12, "the_extra_electron's_orbital_in_the_relaxed_anion_in_ωB97M-V": {"percent_on": {"Ta 5d": 99}, "rms_radius_Å": 1.4, "without_that_electron_it_is_a": "triplet"}}, "breaking": {"a_threshold_is": "The least energy that an electron has to bring, for two parts at rest in their lowest forms. An ion can appear later than that, since no barrier or rate of breaking is calculated, and attachment happens only at the molecule's resonances, which aren't calculated either. A negative threshold means that the step gives out energy. To break a bond into neutrals or an ion pair, an electron usually has to excite the molecule first, which can take several eV more than the energy given. Only the breaks that are listed were calculated, and another, such as one within a ligand or the loss of H2 or HX, may need less.", "breaks": [{"parts": [{"species": "TaH2", "name": "tantalum dihydride", "spins": {"TaH2": "quartet", "TaH2⁺": "triplet", "TaH2⁻": "triplet"}, "in_ωB97M-V_eV": {"adiabatic ionisation energy": 7.34, "adiabatic electron affinity": 0.91}}, {"species": "H", "name": "hydrogen atom", "spins": {"H": "doublet", "H⁺": "singlet", "H⁻": "singlet"}, "in_ωB97M-V_eV": {"adiabatic ionisation energy": 13.45, "adiabatic electron affinity": 0.76}}], "thresholds": [{"bond dissociation energy at 0 K": "TaH3 → TaH2 + H", "eV": {"ωB97M-V": 3.21, "PBE0-D3(BJ)": 3.06, "r²SCAN-D4": 3.12, "B2GP-PLYP-D3(BJ)": 3.15, "CCSD(T)": 3.2}, "agreement": "They agree on its sign, and span 0.15 eV (5% of ωB97M-V's).", "of_which_eV": {"zero-point": -0.17, "spin–orbit": 0.0}}, {"dissociative ionisation": "e⁻ + TaH3 → TaH2⁺ + H + 2 e⁻", "eV": {"ωB97M-V": 10.55, "PBE0-D3(BJ)": 10.52, "r²SCAN-D4": 10.6, "B2GP-PLYP-D3(BJ)": 10.45, "CCSD(T)": 10.55}, "agreement": "They agree on its sign, and span 0.15 eV (1% of ωB97M-V's).", "of_which_eV": {"zero-point": -0.14, "spin–orbit": -0.01}, "dissociation_energy_of_TaH3⁺_into_these_in_ωB97M-V_eV": 2.81}, {"dissociative ionisation": "e⁻ + TaH3 → TaH2 + H⁺ + 2 e⁻", "eV": {"ωB97M-V": 16.66, "PBE0-D3(BJ)": 16.7, "r²SCAN-D4": 16.72, "B2GP-PLYP-D3(BJ)": 16.73, "CCSD(T)": 16.8}, "agreement": "They agree on its sign, and span 0.14 eV (1% of ωB97M-V's).", "of_which_eV": {"zero-point": -0.17, "spin–orbit": 0.0}, "dissociation_energy_of_TaH3⁺_into_these_in_ωB97M-V_eV": 8.92}, {"dissociative attachment": "e⁻ + TaH3 → TaH2⁻ + H", "eV": {"ωB97M-V": 2.3, "PBE0-D3(BJ)": 2.26, "r²SCAN-D4": 2.34, "B2GP-PLYP-D3(BJ)": 2.34, "CCSD(T)": 2.14}, "agreement": "They agree on its sign, and span 0.20 eV (9% of ωB97M-V's).", "of_which_eV": {"zero-point": -0.21, "spin–orbit": -0.16}, "dissociation_energy_of_TaH3⁻_into_these_in_ωB97M-V_eV": 3.14}, {"dissociative attachment": "e⁻ + TaH3 → TaH2 + H⁻", "eV": {"ωB97M-V": 2.45, "PBE0-D3(BJ)": 2.47, "r²SCAN-D4": 2.44, "B2GP-PLYP-D3(BJ)": 2.65, "CCSD(T)": 2.48}, "agreement": "They agree on its sign, and span 0.21 eV (9% of ωB97M-V's).", "of_which_eV": {"zero-point": -0.17, "spin–orbit": 0.0}, "dissociation_energy_of_TaH3⁻_into_these_in_ωB97M-V_eV": 3.3}, {"ion pair": "e⁻ + TaH3 → TaH2⁺ + H⁻ + e⁻", "eV": {"ωB97M-V": 9.79, "PBE0-D3(BJ)": 9.93, "r²SCAN-D4": 9.92, "B2GP-PLYP-D3(BJ)": 9.94, "CCSD(T)": 9.83}, "agreement": "They agree on its sign, and span 0.15 eV (2% of ωB97M-V's).", "of_which_eV": {"zero-point": -0.14, "spin–orbit": -0.01}}]}], "notes": ["In ωB97M-V the lowest dissociative ionisation here is e⁻ + TaH3 → TaH2⁺ + H + 2 e⁻, at 10.55 eV. It's the lowest in the other methods too.", "In ωB97M-V the lowest dissociative attachment here is e⁻ + TaH3 → TaH2⁻ + H, at 2.30 eV. It's the lowest in the other methods too."]}, "structures": [{"species": "TaH3", "spin": "triplet", "⟨S²⟩_in_ωB97M-V": 2.01, "spins_relaxed": ["singlet", "triplet"], "electronic_energies_of_other_low_spins_over_this_one_eV": {"singlet": {"ωB97M-V": 0.21, "PBE0-D3(BJ)": 0.26, "r²SCAN-D4": 0.15, "B2GP-PLYP-D3(BJ)": 0.21, "note": "This is a mixture of spins (⟨S²⟩ is 0.87 in ωB97M-V), so the pure singlet's gap may differ much. It's probably about twice as large."}}, "in_ωB97X-D3(BJ)": {"parts": [{"part": "Ta", "count": 1, "Hirshfeld_charge_e": 0.48, "Hirshfeld_spin": 1.95}, {"part": "H", "count": 1, "distances_Å": {"Ta–H": 1.806}, "Hirshfeld_charge_e": -0.16, "Hirshfeld_spin": 0.0}, {"part": "H", "count": 2, "distances_Å": {"Ta–H": 1.786}, "Hirshfeld_charge_e": -0.16, "Hirshfeld_spin": 0.02}], "angles_degrees": {"H–Ta–H": [116, 122]}, "zero_point_energy_eV": 0.432, "harmonic_wavenumbers_cm⁻¹": "144 671 714 1790 1806 1850", "atoms_Å": "Ta 0.000 0.000 0.000; H -0.355 0.868 -1.544; H -1.217 -0.158 1.298; H 1.589 -0.751 0.319"}}, {"species": "TaH3⁺", "spin": "doublet", "⟨S²⟩_in_ωB97M-V": 0.75, "spins_relaxed": ["doublet", "quartet"], "starts_relaxed": {"by the learned potential": 36, "by DFT": 14}, "in_ωB97X-D3(BJ)": {"parts": [{"part": "Ta", "count": 1, "Hirshfeld_charge_e": 1.14, "Hirshfeld_spin": 0.99}, {"part": "H", "count": 3, "distances_Å": {"Ta–H": 1.73}, "Hirshfeld_charge_e": -0.05, "Hirshfeld_spin": 0.0}], "angles_degrees": {"H–Ta–H": [110]}, "zero_point_energy_eV": 0.5, "harmonic_wavenumbers_cm⁻¹": "488 738 740 2027 2027 2041", "atoms_Å": "Ta 0.000 0.000 0.000; H -0.100 -0.492 1.655; H 1.490 0.836 -0.273; H -1.331 1.035 -0.387"}}, {"species": "TaH3⁻", "spin": "quartet", "⟨S²⟩_in_ωB97M-V": 3.76, "spins_relaxed": ["doublet", "quartet"], "electronic_energies_of_other_low_spins_over_this_one_eV": {"doublet": {"ωB97M-V": 0.42, "PBE0-D3(BJ)": 0.47, "r²SCAN-D4": 0.38, "B2GP-PLYP-D3(BJ)": 0.38, "note": "This is a mixture of spins (⟨S²⟩ is 1.37 in ωB97M-V), so the pure doublet's gap may differ much."}}, "starts_relaxed": {"by the learned potential": 36, "by DFT": 14}, "in_ωB97X-D3(BJ)": {"parts": [{"part": "Ta", "count": 1, "Hirshfeld_charge_e": -0.25, "Hirshfeld_spin": 2.85}, {"part": "H", "count": 3, "distances_Å": {"Ta–H": 1.86}, "Hirshfeld_charge_e": -0.25, "Hirshfeld_spin": 0.05}], "angles_degrees": {"H–Ta–H": [113]}, "zero_point_energy_eV": 0.37, "harmonic_wavenumbers_cm⁻¹": "399 474 475 1514 1515 1595", "atoms_Å": "Ta 0.000 0.000 0.000; H -0.191 1.296 -1.321; H -1.094 0.281 1.477; H 1.772 -0.347 0.446"}}], "notes_on_the_results": {"doubts": ["The doublet of TaH2 lies too close to its quartet to be sure of its spin.", "The methods disagree on the spin of TaH2⁻: the quintet is lower in PBE0-D3(BJ) and r²SCAN-D4, by up to 0.20 eV. The relaxed TaH2⁻ is taken as the triplet in every method.", "In the reference determinant of B2GP-PLYP-D3(BJ), TaH2⁻ is a mixture of spins (⟨S²⟩ is 2.36, against 2.00 for a pure triplet), which makes B2GP-PLYP-D3(BJ) less sure."]}, "run_times": ["ωB97X-D3(BJ) relaxations of a neutral species, with its vibrations, and its single points in four functionals and with spin–orbit coupling, and its ions at that structure, its Hartree–Fock orbitals and its dipole in small fields, in PySCF, 3 runs (1 to 4 atoms): 6 to 348 s each on 4 vCPUs (AMD EPYC).", "CCSD(T) in a quadruple-zeta basis, in PySCF, 9 runs (1 to 4 atoms): 4 to 112 s each on 4 vCPUs (AMD EPYC).", "search over the ions' shapes, conformers and spins, with the learned potential OrbMol-v2, 2 runs (3 to 4 atoms): 20 to 22 s each on 4 vCPUs (AMD EPYC).", "ωB97X-D3(BJ) relaxations of a cation, with its vibrations, and its single points in four functionals and with spin–orbit coupling, in PySCF, 3 runs (1 to 4 atoms): 4 to 230 s each on 4 vCPUs (AMD EPYC).", "ωB97X-D3(BJ) relaxations of an anion, with its vibrations, and its single points in four functionals and with spin–orbit coupling, in PySCF, 3 runs (1 to 4 atoms): 4 to 438 s each on 4 vCPUs (AMD EPYC)."]}